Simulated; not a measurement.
{"formula": "ScFe2", "space_group": "P6_3/mmc", "property": "relaxed structure and ground state", "method": {"name": "RPBE", "program": "dft", "in_general": "The crystal is relaxed with density functional theory in a plane-wave PAW code, using RPBE, a GGA functional, with spin. DFT starts from a learned potential's guess (PET-MAD or PET-OMat) where that lies near the starting structure, and from the starting structure too where the guess goes far. A few collinear magnetic orders are tried wherever a moment survives, and the relaxation keeps the starting symmetry unless such an order lowers it. All this is at 0 K, for perfectly ordered crystals, without zero-point energy, spin–orbit coupling, a Hubbard U or long-range dispersion forces."}, "values": {"volume_Å3_per_atom": 14.63, "density_g_per_cm3": 5.93, "formation_energy_eV_per_atom": -0.231, "band_gap_eV": 0.0, "magnetic_order": "ferromagnetic", "net_spin_moment_μB_per_formula_unit": 2.97, "largest_atomic_spin_moment_μB": 1.96}, "structure": {"cell": {"a": 4.984, "c": 8.159}, "sites": [["Sc", "4f", "1/3", "2/3", 0.0626], ["Fe", "2a", 0, 0, 0], ["Fe", "6h", 0.8319, 0.6638, 0.25]], "relaxed_in": "RPBE", "starting_structure": "a calculated one from the Materials Project", "before_relaxation": {"space_group": "P6_3/mmc", "cell": {"a": 4.988, "c": 8.138}, "sites": [["Sc", "4f", "1/3", "2/3", 0.0633], ["Fe", "2a", 0, 0, 0], ["Fe", "6h", 0.8331, 0.6662, 0.25]]}}, "notes_on_the_results": {"notes": ["Relaxed ScFe₂: space group P6_3/mmc, 12 atoms in the primitive cell, 14.63 Å³ per atom, 5.93 g/cm³", "Neighbours: Sc has 12 Fe at 2.92 Å and 4 Sc (3 at 3.05 and 1 at 3.06 Å). Fe1 has 6 Fe at 2.50 Å and 6 Sc at 2.92 Å [icosahedron]. Fe2 has 6 Fe (2 at 2.47, 2 at 2.50 and 2 at 2.51 Å) and 6 Sc at 2.92 Å [icosahedron].", "Formation energy: −0.231 eV per atom, from hcp Sc (space group P6_3/mmc, ferromagnetic in RPBE, unlike the real metal) and ferromagnetic bcc Fe (space group Im-3m).", "Magnetism: ferromagnetic, with a net moment of 2.97 μB per formula unit (μ₀M = 0.788 T). The moments within atomic spheres, whose radii are about 0.4 of each atom's shortest bond and so grow with it, are Sc −0.49, Fe1 1.96, Fe2 1.95 μB. The opposed moments on Sc are too small to count in the order's name, and over 0.5 μB they would make it ferrimagnetic.", "This is the lowest state found from 17 collinear starts. On the structure relaxed from parallel spins, rougher runs with fewer k-points give the states these energies in meV per Fe, by the share of pairs that are opposed: parallel, 0; none of Fe2–Fe2 at 2.47 Å, half of Fe1–Fe2 at 2.50 Å and none of Fe2–Fe2 at 2.51 Å, +74; 2/3 of Fe2–Fe2 at 2.47 Å, none of Fe1–Fe2 at 2.50 Å and none of Fe2–Fe2 at 2.51 Å, +76. With each relaxed and with the full k-points, the best other state lies 68 meV per Fe higher. The list leaves out further states, from +99 up.", "Band gap (RPBE): none, so it is a metal. The density of states at the Fermi level, averaged over about 0.1 eV, is 0.77 per eV per atom. Its spin polarisation is 13%, in favour of the majority spin."]}, "run_times": {"this_calculation": ["RPBE single point, 6 runs (12 atoms, spin-polarised): from 14 s (75 k-points) to 2.5 min (245 k-points, light settings) on 4 vCPUs (AMD EPYC), summing to 4.3 min.", "RPBE single point, 5 runs (spin-polarised, light settings): from 1.7 min (12 atoms, 245 k-points) to 9.2 min (24 atoms, 120 k-points) on 16 vCPUs, summing to 25 min.", "RPBE relaxation, 2 runs (12 atoms, 320 k-points, spin-polarised): 9 s (7 steps) and 43 s (6 steps) on 16 vCPUs (AMD EPYC).", "RPBE single point, 9 runs (12 atoms): from 6 s (245 k-points, light settings) to 1.9 min (600 k-points, spin-polarised) on 4 vCPUs (AMD EPYC), summing to 4.5 min.", "RPBE single point, 3 runs (24 atoms, spin-polarised, light settings): from 15 s (96 k-points) to 53 s (120 k-points) on 16 vCPUs, summing to 1.7 min.", "RPBE single point with band energies (12 atoms, 600 k-points, bands at 125 k-points, spin-polarised): 15 s on 16 vCPUs (AMD EPYC).", "Together these used 7.9 vCPU-hours."]}}